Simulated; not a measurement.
{"formula": "Ni2Se3", "space_group": "R-3c", "property": "magnetic ground state among collinear orders", "method": {"name": "r²SCAN", "program": "dft", "known_error": "On metals of V to Ni other than oxides and halides in our tests, it told rightly whether a magnet has a net moment or is an antiferromagnet in 82 of 96, made strong magnets' net moments 14% too large on average, and gave moments to 13 of 22 that have no magnetic order. Its competing phases and elements may have used any of our builds. Put on one zero, their energies agreed within 0.13 meV per atom in nine of ten, but about one magnetic run in fifty ended in another state."}, "notes": ["The moments are spins alone, and a site's is that within a sphere whose radius is about 0.4 of its atom's shortest bond.", "Plain r²SCAN's moments in the antiferromagnetic metals that we tested were about right where the measured ones are large, but 1 to 2 μB too high where those are about 2 μB or less. Plain r²SCAN also gives moments, small or large, to many metals that have no magnetic order.", "Without a U, r²SCAN can turn an insulating sulfide or selenide with moments into a metal, as r²SCAN did GaV₄S₈ in our tests, though most such metals had no gap in HSE06 either."], "caution": "Some of these results are doubtful; see the notes after them.", "values": {"magnetic_order": "antiferromagnetic", "kind_of_order_is_decided_in_this_method": false, "net_moment_μB_per_formula_unit": 0.0, "site_moments_μB": {"Ni": [0.32, -0.32]}, "list_of_orders": [{"order": "the ground state's order (spins opposed in none of the Ni–Ni pairs at 3.10 Å, 2/3 at 3.55 Å and 2/3 at 4.43 Å)", "energy_meV_per_magnetic_atom": -1.4}, {"order": "spins opposed in none of the Ni–Ni pairs at 3.10 Å, 1/3 at 3.55 Å and 1/3 at 4.43 Å", "energy_meV_per_magnetic_atom": -1.1}, {"order": "no moments", "energy_meV_per_magnetic_atom": 0}]}, "structure": {"cell": {"a": 6.12, "c": 16.05}, "sites": [["Ni", "12c", 0, 0, 0.1529], ["Se", "18e", 0.3065, 0, 0.25]], "relaxed_in": "r²SCAN", "starting_structure": "a calculated one from the Open Quantum Materials Database"}, "ground_state": {"method": "r²SCAN", "program": "dft", "energy_above_hull_meV_per_atom": 53}, "notes_on_the_results": {"notes": ["By their coarse meshes of k-points, the list's energies can be several meV off.", "Another structure of this formula, one from OQMD in space group P-31c, lies 20 meV per atom below the crystal.", "The magnetic order is undecided, since the lowest states are too close to rank with confidence. The values are for one of them. Spins are parallel out to 3.12 Å, and opposed in 2/3 of the Ni–Ni pairs at 3.56 Å and in 2/3 at 4.18 Å. The spins form alternating (110) layers, 3.1 Å apart. DFT often gives a metal weak moments that the real one lacks, so this one's may not be real.", "This is the lowest state found from ten collinear starts. The list's distances and energies, per Ni, are from rougher runs with fewer k-points, on the structure relaxed from parallel spins. With the two compared states relaxed and with the full k-points, this state lies 2.3 meV per Ni below the state without moments.", "In its magnetic order, a distortion strains the crystal by up to 0.3%, which is averaged out in the structure that is given."]}}